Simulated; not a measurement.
{"formula": "Er2CdS4", "space_group": "Fd-3m", "property": "relaxed structure and formation energy", "method": {"name": "r²SCAN", "program": "our DFT code", "known_error": "On compounds of trivalent lanthanides with 4f in the core in our tests, it missed measured volumes by 1.5% and five formation enthalpies by 0.1 eV per atom on average. Its competing phases and elements may have used any of our builds. Put on one zero, their energies agreed within 0.13 meV per atom in nine of ten, but about one magnetic run in fifty ended in another state."}, "notes": ["A learned potential took the relaxation's first steps, and DFT finished it. No distortion of lower symmetry was looked for, except any that an order of spins or orbitals brings, so the crystal may be unstable against one.", "The hull is built from a list of measured and predicted phases of these elements, in the same method. Most of those were relaxed by a learned potential and then loosely by DFT, which in a few left the potential's cell as it was.", "Er is calculated as trivalent, with its 4f electrons held in the core, so their moment and levels are left out. Its PAW file is pslibrary's, regenerated with an added f projector that was set by agreement with VASP.", "Holding 4f in the core leaves false steps in formation energy from one lanthanide to the next. The energy above the hull mostly cancels these steps. A frozen 4f shell overstates the lanthanides' contraction. In our r²SCAN tests against measured cells, insulators' volumes were typically 2% too large with Pr or Nd and 1 to 2% too small with Dy to Tm, against 0.5% too large with Y, La or Lu.", "The gap in r²SCAN is typically 20 to 30% too narrow, by our tests."], "values": {"formation_energy_eV_per_atom": -1.964, "energy_above_hull_meV_per_atom": 0, "band_gap_eV": 1.58, "gap_is_direct": true, "least_direct_gap_eV": 1.58, "density_g_per_cm3": 5.51, "volume_Å3_per_atom": 24.78, "magnetic_order_without_4f_moments": "none", "dimensions_of_bonding": 3, "is_polar": false, "nearest_neighbours_Å": {"Cd–S": 2.56, "Er–S": 2.71}, "neighbours": {"Er": "6 S at 2.71 Å [ErS₆ octahedron, angles 86 to 94°]", "Cd": "4 S at 2.56 Å [CdS₄ tetrahedron]", "S": "1 Cd at 2.56 Å and 3 Er at 2.71 Å"}, "shortest_distances_of_other_pairs_Å": {"Er–Er": 3.94}, "lowest_mixture_of_other_formulas": [{"formula": "Er2S3", "space_group": "Ia-3", "share_of_atoms": 0.714, "formation_energy_eV_per_atom": -2.407, "structure_is_by_analogy": true}, {"formula": "CdS", "space_group": "P6_3mc", "share_of_atoms": 0.286, "formation_energy_eV_per_atom": -0.81, "structure_is_from": "the Materials Project"}], "energy_above_that_mixture_meV_per_atom": -14}, "measured": ["Measured at an unlisted temperature: a = 11.100 Å (Tomas et al., Materials Research Bulletin 13, 857, 1978; COD 1525393). The relaxed volume is 1.5% larger. In the measured cell, the relaxed fractional coordinates put every atom within 0.04 Å of its measured place.", "Measured: band gap 1.8 eV (spinel).", "Measured: density 5.41 g/cm³ (spinel, directly measured density).", "Measured: density 5.47 g/cm³ (spinel, X-ray density).", "Measured: density 5.47 g/cm³ (spinel, calculated from lattice parameter).", "Measured: optical gap 1.8 eV (spinel, approximate, optical absorption).", "Measured: volume 24.42 Å³/atom (diffraction)."], "structure": {"origin_choice": 2, "cell": {"a": 11.155}, "sites": [["Er", "16c", 0, 0, 0], ["Cd", "8b", 0.375, 0.375, 0.375], ["S", "32e", 0.2425, 0.2425, 0.2425]], "relaxed_in": "r²SCAN", "before_relaxation": {"source": "a measured one from the Crystallography Open Database", "space_group": "Fd-3m", "origin_choice": 2, "cell": {"a": 11.1}, "sites": [["Er", "16c", 0, 0, 0], ["Cd", "8b", 0.375, 0.375, 0.375], ["S", "32e", 0.2409, 0.2409, 0.2409]]}}, "notes_on_the_results": {"notes": ["Through its 6 S, Er shares edges with 6 Er, and corners with 6 Cd. Through its 4 S, Cd shares corners with 12 Er.", "The formation energy is relative to hcp Er (taken without spin, though weak 5d moments would lower that metal by about 20 meV per atom in r²SCAN with 4f frozen), hcp Cd and orthorhombic S₈.", "The Er₂S₃ in the mixture lies 11 meV per atom below a measured form, which is in space group P2_1/m (COD 1526828).", "Learned potentials relaxed some other structures of this formula and put them higher, and DFT didn't calculate them, so one may still be lower. The nearest are in space groups R3m and Pnma, and are estimated to lie about 35 and 35 meV per atom higher.", "The relaxed crystal is itself among the listed phases, one from the Materials Project, and the Materials Project or the COD lists a sample in its space group.", "No moments survive from a start with parallel spins.", "The band gap is direct, at Γ."]}, "run_times": {"relaxation_and_ground_state": ["Our DFT code, r²SCAN single point, 2 runs (14 atoms): 12 s (5×5×5 k-mesh) and 27 s (3×3×3 k-mesh, spin-polarised) on 4 vCPUs (Intel Xeon).", "Our DFT code, r²SCAN relaxation (14 atoms, 3×3×3 k-mesh, 5 steps): 19 s on 4 vCPUs (Intel Xeon).", "Our DFT code, r²SCAN single point with band energies, 2 runs (14 atoms, 3×3×3 k-mesh): 16 s (bands at 2 k-points) and 24 s (bands at 20 k-points) on 4 vCPUs (Intel Xeon).", "Together these used 6.5 vCPU-minutes."]}}